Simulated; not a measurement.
{"formula": "LaTmO3", "space_group": "Pnma", "property": "surface energy and band edges", "of": {"face": "(1 0 0)", "termination": "2 O, with LaO at 0.88 Å beneath it as cut"}, "method": {"name": "r²SCAN on a slab, with HSE06 for the band edges that are marked so", "program": "our DFT code", "known_error": "In our tests on ten faces, ionisation energies were on average 0.4 eV off in HSE06 and 0.8 in r²SCAN, and up to 1.1 and 1.7 too low (MgO), and seven faces' affinities 0.3 and 0.4 eV off on average, and up to 0.9 and 1.2; the surface energy is untested."}, "notes": ["The band edges are the crystal's own, and leave out the face's states in the gap.", "The cut breaks 12.3 La–O (2.53 to 2.77 Å) and 8.2 Tm–O (2.22 Å) bonds per nm², for the two new faces together.", "The band edges leave out the 4f levels of Tm, which may really lie in the gap and set the ionisation energy or the affinity.", "The slab is bare and stoichiometric. A learned potential (PET-OMat) chose its cut and starting positions, from which r²SCAN relaxed it, with its middle held. A reconstruction may have been missed.", "The remaining notes are on the crystal's structure and ground state.", "Tm is calculated as trivalent, with its 4f electrons held in the core, so their moment and levels are left out. Its PAW file is pslibrary's, regenerated with an added f projector that was set by agreement with VASP.", "Tm's empty 4f level may really lie below the conduction band, and narrow the gap.", "The gap in r²SCAN is usually too narrow, unless a real 4f level lies inside it."], "caution": "The crystal's structure or ground state is in some doubt; see the notes after the results.", "values": {"surface_energy_J_per_m2": 1.19, "ionisation_energy_eV": 5.89, "electron_affinity_eV": 0.87, "ionisation_energy_hse06_eV": 6.56, "electron_affinity_hse06_eV": 0.11, "gap_at_face_eV": 3.67, "filled_surface_states_above_valence_top_eV": 0.41, "empty_surface_states_below_conduction_bottom_eV": 0.94, "tensile_surface_stress_averaged_over_directions_N_per_m": 0.8, "outer_atoms_move_out_from_slab_middle_A": {"O": -0.37}}, "structure": {"cell": {"a": 6.017, "b": 8.394, "c": 5.828}, "sites": [["La", "4c", 0.0487, 0.25, 0.4854], ["Tm", "4a", 0, 0, 0], ["O", "4c", 0.4485, 0.25, 0.6212], ["O", "8d", 0.196, 0.5645, 0.6944]], "relaxed_in": "r²SCAN", "starting_structure": "a calculated one from the Materials Project", "slab": {"atoms": 60, "thickness_A": 18.1, "surface_cell": {"a": 5.83, "b": 8.39, "gamma": 90.0}}}, "ground_state": {"method": "r²SCAN", "program": "our DFT code", "energy_above_hull_meV_per_atom": 0, "magnetic_order_without_4f_moments": "none"}, "notes_on_the_results": {"notes": ["The remaining notes are on the crystal's structure and ground state.", "Learned potentials relaxed some other structures of this formula and put them higher, and DFT didn't calculate them, so one may still be lower."]}, "run_times": {"this_property": ["The learned potential PET-OMat, first guess at the structure, which DFT may not use (20 atoms): 7 s on 4 vCPUs (AMD EPYC).", "The learned potential PET-OMat, screening and relaxations of candidate slabs, 4 runs (at most 128 atoms): from 76 s (1 face) to 5.9 min (14 faces) on 16 vCPUs, summing to 11 min.", "Our DFT code, r²SCAN relaxation in a fixed cell, 5 runs (cell with vacuum): from 24 s (40 atoms, 6 k-points, 6 steps) to 2.8 min (120 atoms, 4 k-points, 7 steps) on 16 vCPUs (Intel Xeon), summing to 6.2 min.", "Our DFT code, r²SCAN relaxation in a fixed cell (80 atoms, 4 k-points, cell with vacuum, 8 steps): 5.0 min on 4 vCPUs (Intel Xeon Platinum 8488C).", "Our DFT code, r²SCAN single point, 7 runs: from 12 s (20 atoms, 48 k-points) to 2.4 min (80 atoms, 4 k-points, cell with vacuum) on 4 vCPUs, summing to 5.4 min.", "Our DFT code, r²SCAN single point, 8 runs: from 35 s (80 atoms, 4 k-points, cell with vacuum) to 3.7 min (60 atoms, 90 k-points, cell with vacuum) on 16 vCPUs (Intel Xeon), summing to 9.7 min.", "Our DFT code, r²SCAN single point with band energies, 3 runs (cell with vacuum): from 95 s (60 atoms, 12 k-points, bands at 22 k-points) to 3.4 min (120 atoms, 4 k-points, bands at 10 k-points) on 16 vCPUs (Intel Xeon), summing to 7.1 min.", "Our DFT code, r²SCAN single point with band energies, 2 runs (20 atoms, 24 k-points, bands at 1 k-point): 13 s each on 4 vCPUs (Intel Xeon).", "Our DFT code, HSE06 single point with band energies (20 atoms, 24 k-points, bands at 2 k-points): 94 s on 16 vCPUs (Intel Xeon).", "Our DFT code, HSE06 single point, 2 runs (40 atoms, 6 k-points, cell with vacuum): 9.8 to 15 min each on 16 vCPUs (Intel Xeon).", "Our DFT code, HSE06 single point (80 atoms, 4 k-points, cell with vacuum): 93 min on 32 vCPUs (Intel Xeon).", "Together these used 66 vCPU-hours.", "These runs were for 4 cuts of its faces together."]}}